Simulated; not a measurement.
{"formula": "BaAg2Te2", "space_group": "P-1", "property": "relaxed structure and formation energy", "method": {"name": "r²SCAN+rVV10", "program": "dft"}, "notes": ["A learned potential took the relaxation's first steps, and DFT finished it. No distortion of lower symmetry was looked for, except any that an order of spins or orbitals brings, so the crystal may be unstable against one.", "The values with spin–orbit coupling rest on a further run, with no atom moved. All the others leave it out.", "The hull is built from a list of measured and predicted phases of these elements, in the same method. Most of those were relaxed by a learned potential and then loosely by DFT, which in a few left the potential's cell as it was.", "In our tests the cohesive energies of 22 transition metals missed by 0.4 eV per atom on average, and a compound carries its elements' errors in proportion.", "A label such as Ag1 counts that element's sites, in the structure's order.", "The formation energy is relative to fcc Ag, bcc Ba and trigonal Te.", "r²SCAN+rVV10 puts Cu's and Ag's filled d levels too high, so such a compound's gap is typically 0.6 to 1.1 eV too narrow, and can close.", "With spin–orbit coupling a gap in r²SCAN+rVV10 is usually too narrow, so it needn't be nearer the real one than the gap without."], "values": {"formation_energy_eV_per_atom": -0.873, "energy_above_hull_meV_per_atom": 44, "cohesive_energy_eV_per_atom": 3.59, "band_gap_eV": 1.31, "gap_is_direct": true, "least_direct_gap_eV": 1.31, "density_g_per_cm3": 6.62, "volume_Å3_per_atom": 30.51, "magnetic_order": "none", "formation_energy_with_spin_orbit_eV_per_atom": -0.866, "band_gap_with_spin_orbit_eV": 1.17, "least_direct_gap_with_spin_orbit_eV": 1.17, "dimensions_of_bonding": 3, "is_polar": false, "nearest_neighbours_Å": {"Ag–Te": 2.83, "Ba–Te": 3.37}, "neighbours": {"Ag1": "4 Te at 2.84 to 2.97 Å and 3 Ag (1 at 2.88, 1 at 2.93 and 1 at 3.47 Å) [AgTe₄, with angles of 85 to 123°]", "Ag2": "4 Te (2 at 2.83, 1 at 2.88 and 1 at 2.99 Å) and 2 Ag at 2.88 and 3.47 Å [AgTe₄, with angles of 88 to 119°]", "Ba": "6 Te at 3.37 to 3.60 Å [BaTe₆ octahedron, angles 77 to 106°]", "Te1": "3 Ag (1 at 2.83, 1 at 2.88 and 1 at 2.89 Å) and 4 Ba at 3.48 to 3.60 Å", "Te2": "5 Ag at 2.83 to 2.99 Å and 2 Ba at 3.37 and 3.41 Å"}, "shortest_distances_of_other_pairs_Å": {"Ag–Ba": 3.84}, "lowest_mixture_of_other_formulas": [{"formula": "Ag2Te", "space_group": "P2_1/c", "share_of_atoms": 0.6, "formation_energy_eV_per_atom": -0.081, "structure_is_from": "the Materials Project"}, {"formula": "BaTe", "space_group": "Fm-3m", "share_of_atoms": 0.4, "formation_energy_eV_per_atom": -2.114, "structure_is_from": "the Materials Project"}], "energy_above_that_mixture_meV_per_atom": 21}, "structure": {"cell": {"a": 4.771, "b": 7.091, "c": 9.355, "alpha": 83.93, "beta": 77.74, "gamma": 81.77}, "sites": [["Ag", "2i", 0.0798, 0.1527, 0.0719], ["Ag", "2i", 0.3916, 0.3713, 0.2129], ["Ba", "2i", 0.2359, 0.2369, 0.6477], ["Te", "2i", 0.1558, 0.7421, 0.6322], ["Te", "2i", 0.3696, 0.754, 0.089]], "relaxed_in": "r²SCAN+rVV10", "before_relaxation": {"source": "a calculated one from the Alexandria database", "space_group": "P-1", "cell": {"a": 4.85, "b": 7.252, "c": 9.365, "alpha": 83.59, "beta": 78.12, "gamma": 82.36}, "sites": [["Ag", "2i", 0.0924, 0.1431, 0.0768], ["Ag", "2i", 0.3776, 0.3821, 0.22], ["Ba", "2i", 0.2342, 0.2388, 0.6506], ["Te", "2i", 0.1626, 0.7422, 0.632], ["Te", "2i", 0.366, 0.7529, 0.0824]]}}, "notes_on_the_results": {"notes": ["Through its 4 Te, Ag1 shares edges with 4 Ag and 2 Ba, and corners with 6 Ag (Ag–Te–Ag 110 to 151°) and 6 Ba. Through its 4 Te, Ag2 shares edges with 3 Ag and 3 Ba, and corners with 6 Ag (Ag–Te–Ag 110 to 151°) and 6 Ba. Through its 6 Te, Ba shares edges with 5 Ag and 6 Ba, and corners with 12 Ag and 2 Ba (Ba–Te–Ba 166°).", "The crystal lies 44 meV per atom above another structure of this formula, one from the Materials Project in space group Pnma. That structure has a formation energy of −0.917 eV per atom and 29.7 Å³ per atom, and is listed with 20 atoms in its primitive cell. On its own mesh of k-points, that structure's gap is 1.1 eV in r²SCAN+rVV10. The Materials Project or the COD lists a sample in that space group.", "No moments survive from a start with parallel spins.", "The band gap is direct, at Γ."], "on_the_method": {"known_error": "On compounds with a large volume per atom in our tests, it missed measured formation enthalpies by 0.06 eV per atom and volumes by 1.7% on average. Its competing phases and elements may have used any of our builds. Put on one zero, their energies agreed within 0.13 meV per atom in nine of ten, but about one magnetic run in fifty ended in another state."}}, "run_times": {"relaxation_and_ground_state": ["The learned potential PET-MAD, first guess at the structure, which DFT may not use (10 atoms): 15 s on 4 vCPUs (AMD EPYC).", "r²SCAN+rVV10 single point, 2 runs (10 atoms): 10 s (32 k-points, spin-polarised) and 16 s (128 k-points) on 16 vCPUs (AMD EPYC).", "r²SCAN+rVV10 single point (10 atoms, 24 k-points): 13 s on 4 vCPUs (AMD EPYC).", "r²SCAN+rVV10 relaxation (10 atoms, 32 k-points, 6 steps): 12 s on 16 vCPUs (AMD EPYC).", "r²SCAN+rVV10 single point with band energies, 2 runs (10 atoms, 32 k-points): 10 s (bands at 37 k-points) and 16 s (bands at 128 k-points) on 16 vCPUs (AMD EPYC).", "r²SCAN+rVV10 single point with band energies (10 atoms, 32 k-points, bands at 15 k-points): 23 s on 4 vCPUs (AMD EPYC).", "r²SCAN+rVV10+SOC single point with band energies, 2 runs (10 atoms, 24 k-points): 18 s (with a search for the band edges over many further k-points) and 25 s (bands at 13 k-points) on 16 vCPUs.", "Together these used 32 vCPU-minutes."]}}